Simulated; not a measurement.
{"material": "amorphous Si₅₉Ca₄₁ oxynitride with 37% N", "family": "silicate glasses and oxynitrides", "design": {"base": "Si", "second": "Ca", "second_percent": 41, "third": null, "third_percent": 0, "fourth": null, "fourth_percent": 0, "nitrogen": 37}, "nominal_atomic_percent": {"Ca": 17.51, "N": 21.2, "O": 36.1, "Si": 25.19}, "method": "One cell of this glass, which learned potentials quenched from the melt and DFT then relaxed. One cell's values scatter about the glass's. Springs kept the hot anions from pairing. So fast a quench leaves more disorder than a real glass has, and the composition may really crystallise or unmix. VASP then calculated the cells in r²SCAN+rVV10 at one k-point, without spin. A cell counts as relaxed if no force is over 0.15 eV/Å. A learned potential proposes how the ions follow a strain or a field, and directions in which it slides are pinned. That can leave one cell's modulus a fifth too high. The moduli are Voigt's averages, an upper bound. Neighbours are counted within 1.32 times the cation's usual distance to its three nearest anions, and their means are over the cations. The mean bond length averages each kind of bond's median. The formation energy is from the elements' crystals and molecules, whose runs had their own cutoff and k-meshes, with no correction. The electrons' responses are plain r²SCAN's. The spectrum is of independent electrons on a finer mesh, with the empty bands raised by HSE06's shift. Tauc's line is fitted where α is 30,000 to 200,000 per cm, and no gap is given where it ends well below the cells' lowest transitions. The index is at 633 nm, from ε∞ in a finite field, with that spectrum's dispersion.", "check_against_measurements": {"summary": "Against measurements on dense films and bulk glasses of oxides and oxynitrides, this method's mean error, and its root-mean-square error in a change, were: density 1% low and 5% (45 cases); Young's modulus 18% low and 21% (29 cases); index 1% high and 3% (34 cases); dielectric constant κ 3% low and 37% (76 cases); Tauc gap 13% low and 23% (31 cases, and 1 with no value). Over amorphous materials of all sorts, they were 1% high and 2% for 50 bond lengths, and 1% high and 13% for 53 coordination numbers. No formation energy or thermal conductivity was compared.", "properties": {"density": {"bar": "met", "least_change_taken_as_resolved": "12%"}, "Young's modulus": {"bar": "missed, with an error in a change of 21% (23% among films), against a bar of 11% and 64% for predicting no change", "least_change_taken_as_resolved": "26%"}, "refractive index": {"bar": "missed, with an error in a change of 4.1% among films, against a bar of 3.5% and 19% for predicting no change", "least_change_taken_as_resolved": "7%"}, "dielectric constant κ": {"bar": "missed, with an error in a change of 37% (45% among films), against a bar of 15% and 90% for predicting no change", "least_change_taken_as_resolved": "45%"}, "Tauc gap": {"bar": "missed, with an error in a change of 23%, against a bar of 9% and 39% for predicting no change", "least_change_taken_as_resolved": "26%"}, "mean bond length": {"bar": "missed, with an error in a change of 2.7% among films, against a bar of 2% and 22% for predicting no change", "least_change_taken_as_resolved": "4%"}, "mean coordination number": {"bar": "missed, with an error in a change of 13% (15% among films), against a bar of 10% and 69% for predicting no change", "least_change_taken_as_resolved": "17%"}}}, "atoms_in_the_cell": {"Ca": 18, "N": 22, "O": 37, "Si": 26}, "density_g_per_cm3": 2.992, "youngs_modulus_gpa": 80.205, "mean_coordination": 4.977, "mean_bond_length_angstrom": 2.095, "formation_energy_ev_per_atom": -2.47, "static_dielectric_constant": 12.885, "refractive_index": 1.813, "tauc_gap_ev": 5.114, "bulk_modulus_gpa": 58.015, "shear_modulus_gpa": 31.587, "electronic_dielectric_constant": 3.209, "hse06_gap_between_levels_at_gamma_ev": 4.07, "failures": [], "structure_from_the_learned_potential": {"cubic_cell_side_angstrom": 10.956, "positions_angstrom": {"Ca": [[9.697, 8.075, 5.735], [7.367, 5.368, 7.537], [4.264, 3.644, 2.243], [8.414, 10.012, 9.868], [9.437, 2.754, 9.585], [4.596, 8.879, 3.318], [5.015, 1.416, 5.031], [3.977, 5.065, 5.333], [6.05, 1.35, 0.271], [7.649, 3.171, 3.101], [10.697, 8.656, 1.595], [4.393, 6.333, 9.511], [2.159, 6.119, 1.616], [0.786, 3.41, 3.506], [2.936, 2.971, 9.118], [2.078, 0.27, 1.926], [10.619, 0.008, 7.027], [4.89, 10.796, 8.117]], "N": [[8.969, 5.102, 2.691], [9.108, 2.539, 7.106], [7.178, 3.473, 9.561], [10.688, 0.073, 0.869], [1.22, 9.326, 6.01], [0.198, 10.131, 3.57], [2.646, 3.964, 6.951], [8.761, 5.01, 0.07], [6.898, 0.573, 7.067], [0.497, 4.595, 1.243], [6.637, 7.12, 2.651], [1.679, 7.832, 0.011], [8.506, 8.031, 0.722], [6.428, 5.983, 0.035], [5.299, 7.145, 4.965], [9.535, 2.704, 1.555], [8.637, 0.446, 2.9], [1.73, 8.307, 8.495], [10.695, 6.579, 4.367], [1.917, 6.605, 6.286], [8.913, 10.26, 5.472], [0.989, 2.295, 10.364]], "O": [[9.9, 4.061, 4.969], [2.924, 4.098, 0.246], [1.754, 10.623, 10.167], [3.224, 1.301, 6.825], [8.185, 0.856, 0.206], [4.974, 1.812, 9.203], [10.32, 0.547, 9.151], [3.192, 2.77, 4.631], [6.713, 9.7, 2.129], [9.571, 8.932, 8.092], [5.849, 4.712, 3.951], [6.382, 10.461, 4.507], [5.928, 1.29, 2.681], [7.963, 6.1, 4.912], [6.324, 3.17, 7.132], [4.992, 8.06, 0.755], [1.984, 7.933, 3.768], [0.733, 2.337, 5.896], [2.914, 10.306, 3.881], [6.322, 3.518, 1.181], [4.737, 4.359, 8.826], [8.887, 8.749, 3.277], [2.093, 2.461, 1.988], [2.154, 5.324, 3.874], [3.857, 9.186, 9.735], [7.214, 2.194, 5.0], [0.099, 4.501, 7.325], [1.877, 5.702, 8.89], [4.327, 5.884, 1.879], [6.505, 9.0, 6.628], [8.015, 7.088, 9.269], [9.272, 6.468, 7.169], [10.517, 6.825, 9.515], [6.102, 10.145, 10.178], [4.146, 10.509, 1.093], [3.853, 8.655, 6.754], [5.514, 6.757, 7.636]], "Si": [[7.11, 4.344, 0.031], [2.196, 8.27, 6.858], [5.778, 3.152, 8.715], [10.364, 3.347, 6.375], [2.23, 9.105, 9.919], [1.6, 5.19, 7.303], [0.415, 0.691, 10.383], [9.341, 1.065, 1.357], [1.513, 3.332, 0.664], [1.369, 6.571, 4.573], [9.424, 5.518, 4.191], [2.464, 2.53, 6.093], [4.878, 9.541, 0.059], [9.405, 7.385, 8.45], [5.316, 7.847, 6.475], [7.733, 8.356, 2.177], [1.142, 7.049, 9.521], [7.54, 2.092, 6.567], [9.505, 10.278, 3.874], [8.089, 6.614, 10.851], [7.291, 10.323, 5.967], [5.613, 6.648, 1.364], [1.558, 9.53, 4.375], [9.764, 4.384, 1.399], [6.956, 0.115, 3.043], [6.464, 6.212, 4.132]]}}, "structure_relaxed_by_dft": {"cubic_cell_side_angstrom": 10.929, "positions_angstrom": {"Ca": [[9.65, 8.022, 5.676], [7.374, 5.301, 7.511], [4.271, 3.665, 2.243], [8.32, 10.033, 9.707], [9.432, 2.803, 9.546], [4.564, 8.796, 3.293], [4.861, 1.278, 4.93], [4.048, 5.023, 5.39], [6.012, 1.325, 0.288], [7.611, 3.133, 3.11], [10.659, 8.679, 1.543], [4.382, 6.343, 9.469], [2.156, 6.113, 1.615], [0.901, 3.448, 3.564], [2.931, 2.981, 9.134], [2.065, 0.276, 1.929], [10.636, 10.874, 7.031], [4.844, 10.774, 8.092]], "N": [[8.925, 5.049, 2.685], [9.005, 2.621, 7.091], [7.165, 3.443, 9.538], [10.674, 0.105, 0.873], [1.257, 9.318, 6.002], [0.235, 10.108, 3.545], [2.638, 3.936, 6.955], [8.747, 5.024, 0.047], [6.92, 0.539, 7.111], [0.483, 4.571, 1.304], [6.639, 7.114, 2.63], [1.643, 7.844, 0.025], [8.485, 8.037, 0.693], [6.408, 5.971, 0.018], [5.298, 7.134, 4.936], [9.404, 2.699, 1.41], [8.621, 0.469, 2.906], [1.703, 8.29, 8.476], [10.724, 6.557, 4.297], [1.92, 6.581, 6.289], [8.93, 10.233, 5.466], [0.988, 2.32, 10.35]], "O": [[9.913, 4.052, 4.939], [2.904, 4.142, 0.272], [1.741, 10.63, 10.109], [3.189, 1.251, 6.815], [8.113, 0.741, 0.225], [4.933, 1.799, 9.208], [10.277, 0.59, 9.12], [3.126, 2.741, 4.631], [6.689, 9.688, 2.122], [9.561, 8.91, 8.034], [5.884, 4.702, 3.953], [6.391, 10.405, 4.52], [5.89, 1.273, 2.684], [7.991, 6.134, 4.88], [6.241, 3.152, 7.121], [4.969, 8.046, 0.751], [2.059, 7.938, 3.791], [0.701, 2.311, 5.915], [2.96, 10.33, 3.896], [6.305, 3.514, 1.183], [4.714, 4.35, 8.866], [8.886, 8.748, 3.25], [2.102, 2.463, 1.99], [2.24, 5.324, 3.881], [3.83, 9.151, 9.697], [7.115, 2.127, 4.99], [0.095, 4.471, 7.334], [1.867, 5.689, 8.887], [4.324, 5.887, 1.903], [6.54, 8.941, 6.634], [7.976, 7.089, 9.211], [9.27, 6.428, 7.139], [10.472, 6.816, 9.501], [6.063, 10.116, 10.122], [4.112, 10.497, 1.068], [3.873, 8.62, 6.768], [5.513, 6.675, 7.586]], "Si": [[7.101, 4.332, 0.027], [2.209, 8.246, 6.854], [5.748, 3.137, 8.718], [10.31, 3.341, 6.368], [2.202, 9.101, 9.886], [1.594, 5.167, 7.303], [0.406, 0.722, 10.355], [9.286, 1.047, 1.33], [1.507, 3.344, 0.682], [1.423, 6.563, 4.569], [9.433, 5.5, 4.155], [2.429, 2.5, 6.111], [4.847, 9.516, 0.043], [9.379, 7.367, 8.411], [5.333, 7.81, 6.458], [7.719, 8.359, 2.153], [1.127, 7.04, 9.509], [7.46, 2.079, 6.559], [9.51, 10.271, 3.865], [8.065, 6.618, 10.801], [7.308, 10.286, 5.979], [5.606, 6.634, 1.352], [1.595, 9.536, 4.376], [9.719, 4.359, 1.381], [6.94, 0.113, 3.056], [6.479, 6.214, 4.112]]}}, "run_times": ["melt and quench on the learned potential PET-MAD-S 1.6 (with VASP's single points, to correct its pressure), 6 runs (96 to 103 atoms): 3,739 to 9,101 s each on 4 vCPUs (AMD EPYC, Intel Xeon).", "r²SCAN+rVV10 relaxation in VASP, 6 runs (96 to 103 atoms): 338 to 842 s each on 16 vCPUs (AMD EPYC, Intel Xeon).", "r²SCAN response to a field in VASP, 4 runs (96 to 103 atoms): 751 to 1,898 s each on 16 vCPUs (AMD EPYC, Intel Xeon).", "r²SCAN+rVV10 force constants in VASP, 4 runs (96 to 103 atoms): 456 to 1,428 s each on 16 vCPUs (AMD EPYC, Intel Xeon).", "r²SCAN+rVV10 elastic constants in VASP, 6 runs (96 to 103 atoms): 591 to 1,304 s each on 16 vCPUs (AMD EPYC, Intel Xeon).", "HSE06 levels in VASP, 4 runs (96 to 103 atoms): 130 to 201 s each on 16 vCPUs (AMD EPYC, Intel Xeon).", "r²SCAN optical spectrum in VASP, 4 runs (96 to 103 atoms): 513 to 869 s each on 16 vCPUs (AMD EPYC)."]}